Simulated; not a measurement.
{"formula": "La8RuPd2", "space_group": "C2/m", "property": "Mössbauer parameters", "of": {"nucleus": "99Ru"}, "method": {"name": "r²SCAN", "program": "dft", "known_error": "These runs use the DFT code's usual PAW data, as the ground state did."}, "notes": ["The parameters are for atoms at rest. Velocities are for the γ ray of 89.4 keV. The coupling is eQVzz, for the excited level's tabulated quadrupole moment Q of +231 mb (Stone, IAEA, INDC(NDS)-0833, 2021).", "The hyperfine field rests on the calculated magnetic order, leaves out its orbital and dipolar parts, which can be as large, and isn't given as a value. In our tests on two oxides, with parallel spins, it was 0.9 and 2.9 times the measured one.", "The isomer shift is against Ru metal, from the density at the nucleus by a straight line that is fitted to the measured shifts of 11 sites. Four of those are complex ions, which we calculated in salts of our own choice. We haven't compared this nucleus's calculated couplings with measured ones.", "The gradients are those of the magnetic state, whose order, uneven filling of the orbitals or slight distortion can give a site a gradient or an asymmetry that the structure's symmetry forbids."], "caution": "The crystal's structure or ground state is in some doubt; see the notes after the results.", "structure": {"cell": {"a": 19.207, "b": 4.041, "c": 9.255, "beta": 93.67}, "sites": [["La", "4i", 0.0946, 0, 0.5334], ["La", "4i", 0.1493, 0, 0.9767], ["La", "4i", 0.2765, 0, 0.6648], ["La", "4i", 0.4888, 0, 0.793], ["Ru", "2a", 0, 0, 0], ["Pd", "4i", 0.333, 0, 0.2649]], "relaxed_in": "r²SCAN", "starting_structure": "a calculated one from the Alexandria database"}, "values": {"sites": {"Ru": {"isomer_shift_mm_per_s": 0.37, "quadrupole_coupling_mm_per_s": -0.18, "Vzz_1e21_V_per_m2": -2.31, "asymmetry": 0.55, "Vzz_axis": "along c", "contact_hyperfine_field_T": null}}}, "ground_state": {"method": "r²SCAN", "program": "dft", "energy_above_hull_meV_per_atom": 51, "magnetic_order": "ferromagnetic", "kind_of_order_is_decided_in_this_method": false}, "notes_on_the_results": {"notes": ["At Ru the calculation gives a contact hyperfine field of −9.1 T, counted as positive along the crystal's net spin moment.", "The remaining notes are on the crystal's structure and ground state.", "The magnetic order is undecided, since a rougher run with opposed spins, which are slight within the atomic spheres, ended near or below parallel spins and wasn't followed up. DFT often gives a metal weak moments that the real one lacks, so this one's may not be real."]}, "run_times": {"this_property": ["r²SCAN single point with electric field gradients (11 atoms, 576 k-points, spin-polarised): 18 min on 16 vCPUs (Intel Xeon).", "r²SCAN single point with electric field gradients on a coarser k-mesh as a check (11 atoms, 240 k-points, spin-polarised): 5.9 min on 16 vCPUs (Intel Xeon).", "Together these used 6.3 vCPU-hours."]}}